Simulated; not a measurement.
{"formula": "BaLa2In2Se7", "space_group": "Pbam", "property": "relaxed structure and ground state", "method": {"name": "PBE", "program": "VASP 6.6.1", "in_general": "The crystal is relaxed with density functional theory in VASP, a plane-wave PAW code, using PBE, a GGA functional, with spin. DFT starts from a learned potential's guess (PET-MAD or PET-OMat) where that lies near the starting structure, and from the starting structure too where the guess goes far. A few collinear magnetic orders are tried wherever a moment survives, and the relaxation keeps the starting symmetry unless such an order lowers it. All this is at 0 K, for perfectly ordered crystals, without zero-point energy, spin–orbit coupling, a Hubbard U or long-range dispersion forces. VASP gives the energies, forces and stresses, and our own optimiser moves the atoms and the cell, with the stress corrected for the finite cutoff."}, "values": {"volume_Å3_per_atom": 28.37, "density_g_per_cm3": 5.84, "formation_energy_eV_per_atom": -1.448, "band_gap_eV": 0.75, "least_direct_gap_eV": 0.75, "magnetic_order": "none"}, "structure": {"cell": {"a": 12.273, "b": 13.091, "c": 4.237}, "sites": [["Ba", "2a", 0, 0, 0], ["La", "4g", 0.1175, 0.3574, 0], ["In", "4h", 0.2136, 0.6218, 0.5], ["Se", "2d", 0, 0.5, 0.5], ["Se", "4g", 0.1401, 0.7185, 0], ["Se", "4h", 0.0796, 0.1953, 0.5], ["Se", "4h", 0.2119, 0.9349, 0.5]], "relaxed_in": "PBE", "starting_structure": "a calculated one from the Open Quantum Materials Database", "before_relaxation": {"space_group": "Pbam", "cell": {"a": 12.231, "b": 13.044, "c": 4.237}, "sites": [["Ba", "2a", 0, 0, 0], ["La", "4g", 0.117, 0.3579, 0], ["In", "4h", 0.215, 0.6214, 0.5], ["Se", "2d", 0, 0.5, 0.5], ["Se", "4g", 0.1415, 0.7184, 0], ["Se", "4h", 0.0779, 0.1959, 0.5], ["Se", "4h", 0.2113, 0.9338, 0.5]]}}, "notes_on_the_results": {"notes": ["Relaxed BaLa₂In₂Se₇: space group Pbam, 24 atoms in the primitive cell, 28.37 Å³ per atom, 5.84 g/cm³", "Neighbours: Ba has 10 Se (8 at 3.46 and 2 at 4.07 Å). La has 8 Se at 3.03 to 3.49 Å. In has 5 Se (4 at 2.61 to 2.71 and 1 at 3.07 Å). Se1 has 2 In at 3.07 Å and 4 La at 3.17 Å. Se2 has 2 In at 2.63 Å (107° apart), 2 La at 3.31 and 3.49 Å and 1 Ba at 4.07 Å. Se3 and Se4 have 1 In at 2.61 to 2.71 Å, 2 La at 3.03 to 3.15 Å and 2 Ba at 3.46 Å.", "Formation energy: −1.448 eV per atom, from bcc Ba (space group Im-3m), double hcp La (space group P6_3/mmc), tetragonal In (space group I4/mmm) and trigonal Se (space group P3_121).", "Magnetism: no moments survive from a start with parallel spins.", "Band gap (PBE): 0.75 eV, direct, at Γ."]}, "run_times": {"this_calculation": ["The learned potential PET-MAD, first guess at the structure, which DFT may not use (24 atoms): 11 s on 4 vCPUs (AMD EPYC).", "VASP, PBE single point, 2 runs (24 atoms): 2.5 min (8 k-points, spin-polarised, light settings) and 4.8 min (32 k-points) on 32 vCPUs (AMD EPYC).", "The learned potential PET-OMat, finite-difference Hessian to precondition DFT's relaxation (24 atoms): 14 s on 4 vCPUs (AMD EPYC).", "VASP, PBE relaxation (24 atoms, 20 k-points, 3 steps): 7.6 min on 32 vCPUs (AMD EPYC).", "VASP, PBE single point with band energies (24 atoms, 32 k-points, bands at 74 k-points): 23 min on 32 vCPUs (AMD EPYC).", "Together these used 20 vCPU-hours."]}}